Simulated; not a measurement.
{"formula": "K3Cu2HgF9", "space_group": "C2", "property": "altermagnetism and spin splitting", "method": {"name": "r²SCAN+U (U = 3 eV on Cu)", "program": "dft", "known_error": "Its classing of a given order agreed with a second analysis for all 137 antiferromagnets in our tests, so it is as sure as the calculated order and structure."}, "notes": ["In the calculated order, spins are opposed in all of the Cu–Cu pairs at 3.92 Å and in none at 4.12 Å. The real crystal's pattern can be another.", "The values leave out spin–orbit coupling.", "The remaining notes are on the crystal's structure and ground state.", "In our tests on five chlorides and bromides, the gap in r²SCAN with a U was up to 1.5 eV too narrow. We have tested no fluoride, whose gap may be several eV too narrow.", "r²SCAN+U can choose the wrong magnetic order, or give one to a crystal that really has none.", "With a U, an order of the d orbitals can distort a crystal far more than it really does."], "values": {"is_altermagnet": false, "largest_spin_moment_within_a_sphere_μB": 0.79, "best_other_order_less_best_altermagnet_meV_per_magnetic_atom": -4.8}, "structure": {"cell": {"a": 10.001, "b": 6.03, "c": 7.298, "beta": 90.76}, "sites": [["K", "2a", 0, 0, 0], ["K", "4c", 0.1638, 0.5114, 0.667], ["Cu", "4c", 0.1638, 0.5042, 0.1509], ["Hg", "2b", 0, 0.0205, 0.5], ["F", "2a", 0, 0.4522, 0], ["F", "4c", 0.0685, 0.7656, 0.3033], ["F", "4c", 0.0998, 0.2978, 0.3293], ["F", "4c", 0.1789, 0.0571, 0.6938], ["F", "4c", 0.2307, 0.7083, 0.9784]], "relaxed_in": "r²SCAN+U (U = 3 eV on Cu)", "starting_structure": "a calculated one from the Alexandria database"}, "ground_state": {"method": "r²SCAN+U", "program": "dft", "energy_above_hull_meV_per_atom": 25, "magnetic_order": "antiferromagnetic"}, "notes_on_the_results": {"notes": ["It isn't an altermagnet, since a translation takes one spin's atoms to the other's, which makes the two spins' bands the same at every k-point. Of the orders that were searched, the best altermagnet lies 4.8 meV per Cu higher. That compares the best order of each sort on the structure and k-points of the search's rougher runs, and so leaves out what each gains by relaxing.", "The remaining notes are on the crystal's structure and ground state.", "The crystal's relaxation began in space group P-3m1 with 15 atoms in the primitive cell, and didn't keep that symmetry."]}}